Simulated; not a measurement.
{"formula": "Mg2ScNbO6", "space_group": "R3", "property": "spontaneous polarisation and its reversal", "method": {"name": "r²SCAN, by the Berry phase along a path from a relaxed non-polar structure, at 0 K", "program": "The DFT code, with our own scripts for that structure, the path, the branch and the barrier", "known_error": "In our tests on 22 ferroelectric phases, the polarisation at 0 K was typically 28% from the one measured at finite temperature and usually too high, by half or more in all five with barriers under 5 meV per atom. At worst it was 6.6 times the measured one in SrBi₂Ta₂O₉ and 3.5 times in Sn₂P₂S₆, or 1.9 and 2.3 times other published values, which we took up only after seeing those misses. No measurement tests the barrier or the field."}, "notes": ["The polarisation is the change from the reference, a non-polar structure halfway to the reversed crystal, on the one branch that the Berry phase follows over 7 points of a path from there to the crystal, which are interpolated and not relaxed. It is the charge that this route carries, and one that moves other atoms, or turns whole molecules, can give another size or the opposite sign.", "The reference was relaxed with its symmetry held, and is given with its own axes, origin and order of sites.", "The shifts of the crystal's sites run from the reference to the crystal, and are measured from the mean of the O atoms.", "The ideal field comes from the path's steepest slope of the energy against the polarisation, with the whole crystal turning over at once. Real crystals switch at far lower fields, by moving the walls between domains, if they don't break down first.", "Of four far references that were found, DFT was given only the two that a learned potential, PET-OMat, chose after relaxing each itself. No value here is the potential's.", "References were sought only in the crystal's primitive cell. An antipolar order that needs a larger cell wasn't tried, and could lie far lower, even below the crystal.", "The remaining notes are on the crystal's structure and ground state.", "In a wide-gap oxide of Ti, V, Nb, Ta, Mo or W, the gap in r²SCAN is typically 0 to 15% below the measured edge of absorption, by our tests."], "caution": "Some of these results are doubtful; see the notes after them.", "structure": {"cell": {"a": 5.201, "c": 14.048}, "sites": [["Mg", "3a", 0, 0, 0], ["Mg", "3a", 0, 0, 0.4969], ["Sc", "3a", 0, 0, 0.7118], ["Nb", "3a", 0, 0, 0.2074], ["O", "9b", 0.0324, 0.3447, 0.2696], ["O", "9b", 0.0401, 0.6702, 0.7735]], "relaxed_in": "r²SCAN", "starting_structure": "a calculated one from the Alexandria database"}, "values": {"spontaneous_polarisation_μC_per_cm2": 87.9, "switching_barrier_upper_bound_meV_per_atom": 81.1, "polar_well_depth_upper_bound_meV_per_atom": 51.4, "ideal_switching_field_upper_bound_MV_per_cm": 50.0, "its_components_along_the_axes_μC_per_cm2": {"c": 87.9}, "quanta_between_branches_μC_per_cm2": {"c": 205}, "shifts_along_the_polarisation_Å": {"Mg1": 0.24, "Mg2": 1.45, "Sc": 0.33, "Nb": 0.27, "O1": -0.09, "O2": 0.09}, "reference_band_gap_eV": 3.94, "reference_energy_above_the_crystal_meV_per_atom": 51.4, "reference_structure": {"space_group": "R-3", "cell": {"a": 5.278, "c": 14.007}, "sites": [["Mg", "6c", 0, 0, 0.2945], ["Sc", "3a", 0, 0, 0], ["Nb", "3b", 0, 0, 0.5], ["O", "18f", 0.017, 0.305, 0.5881]]}}, "ground_state": {"method": "r²SCAN", "program": "dft", "energy_above_hull_meV_per_atom": 21, "magnetic_order": "none"}, "notes_on_the_results": {"notes": ["Those differ slightly, which adds to the error of any difference between the runs, and can by itself fail a check.", "The path has a hump, 51% of the way from the crystal to the reference. It may be far smaller or absent on a better path, and another route could be easier. Without the hump, the barrier would be the reference's own height.", "The path has a gap at every point that was calculated.", "Another reference, in space group R32, lies 294 meV per atom above the crystal. Its unrelaxed path's barrier is 294 meV per atom. By that route the polarisation would be 117 μC/cm² along −c, since other atoms end in other places, and so more or less charge is carried across the crystal.", "The search went on to far references, which take a large shear, or a shift of over 1.2 Å for some atom or 0.56 Å as a root mean square. Their paths' values are printed only for comparison, since a real crystal may well not switch by so long a route.", "A far one, in space group R32, lies 292 meV per atom above the crystal. Its unrelaxed path's barrier is 487 meV per atom, and it carries 87.9 μC/cm².", "A far one, in space group C2/m, lies 355 meV per atom above the crystal. Its unrelaxed path's barrier is 687 meV per atom, and it carries 19.5 μC/cm²."]}, "run_times": {"this_property": ["r²SCAN relaxation, 5 runs (10 atoms): from 7 s (108 k-points, 2 steps) to 12 s (108 k-points, 12 steps) on 4 vCPUs, summing to 49 s.", "r²SCAN relaxation, 3 runs (10 atoms): from 8 s (80 k-points, 5 steps) to 15 s (392 k-points, 2 steps) on 16 vCPUs (Intel Xeon), summing to 38 s.", "r²SCAN single point, 3 runs (10 atoms): from 9 s (7×7×7 k-mesh) to 13 s (432 k-points) on 4 vCPUs (Intel Xeon), summing to 34 s.", "r²SCAN single point with band energies, 8 runs (10 atoms): from 4 s (98 k-points, bands at 10 k-points) to 14 s (108 k-points, bands at 65 k-points) on 4 vCPUs, summing to 84 s.", "r²SCAN single point with band energies (10 atoms, 80 k-points, bands at 259 k-points): 11 s on 16 vCPUs (Intel Xeon).", "r²SCAN single point with Berry-phase polarisation, 23 runs (10 atoms): from 5 s to 15 s (both of those: 5×5×5 k-mesh) on 4 vCPUs, summing to 3.6 min.", "r²SCAN single point with Berry-phase polarisation, 8 runs (10 atoms, 7×7×7 k-mesh): 9 to 42 s each on 16 vCPUs, summing to 2.4 min.", "The learned potential PET-OMat, screening of polarisation-switching paths (10 atoms, 4 paths): 19 s on 4 vCPUs (Intel Xeon).", "r²SCAN single point with Berry-phase polarisation (10 atoms, 7×7×7 k-mesh): 28 s on 16 vCPUs (Intel Xeon).", "Together these used 85 vCPU-minutes."]}}